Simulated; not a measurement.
{"film": "Ru", "face": "Ru(0001)", "precursor": "Ru(acac)3", "co_reactants": ["SiH(CH3)3"], "abbreviations": {"Hacac": "acetylacetone (enol), C5H8O2", "acac": "acetylacetonate, C5H7O2"}, "about": "A calculated cycle of thermal atomic layer deposition (ALD), in growth on one face of the film itself, so it says nothing of nucleation on another material. Its values are calculated, and use a measurement only where they say so. The precursor and the process may never have been tried, and volatility wasn't calculated. * marks an adsorbed species, (g) a gas and (s) a solid. Formulas show which atoms are joined, and no multiple bonds.", "caveat": "In rev-vdW-DF2's tests of this slab with Cl, CO and an adatom, a finer k-mesh than the energies' moved an energy of adsorption by up to 0.01 eV (0.5%), a wider cell (where the site was the same) by 0.01 eV (0.6%), and more held layers by 0.07 eV (3.3%), where the percentages are of those energies' mean size.", "series": ["Thermal ALD on Ru(0001) with SiH(CH3)3, in which the metal's precursor changes", "Thermal ALD on Ru(0001) from Ru(acac)3, in which the co-reactant changes", "Thermal ALD from Ru(acac)3 and SiH(CH3)3, in which the film or its face changes"], "conditions": "Ru(acac)3 at 10 Pa for 2 s, then SiH(CH3)3 at 100 Pa for 10 s, each followed by 5 s in vacuum.", "method": {"slab": "The slab was cut from the crystal at rev-vdW-DF2's lattice (a = 2.711, c = 4.276 Å), and is 6.4 Å thick, with its lowest 50% of atoms held.", "dft": "Plane-wave PAW DFT in our DFT code. Each adsorbed fragment and each step was calculated alone on a slab about 11 to 14 Å wide. Learned potentials proposed poses and paths, and rev-vdW-DF2 gave the structures and the adsorbates' harmonic vibrations. r²SCAN+rVV10, optB88-vdW and RPBE are single points on those. optB88-vdW is close kin to rev-vdW-DF2, so their agreement shows little. RPBE has no dispersion, and can leave a molecule unbound on those structures, which acts as a false barrier to its landing, so its kinetics means little for bulky precursors.", "network": "The steps were listed by rule: the loss of each ligand, the scissions of small fragments, chosen transfers of H and of ligands, and the ways to volatile products. A step outside that list may be faster. A metal complex or silane that any of our cycles doses is taken only in the pose in which it lands, even where a step makes it on the face. Some have a form that is lower by 0.2 to about 2 eV, so such a step can be far too slow. A larger ligand breaks down only by the one or two routes that a rough search with the learned potential PET-MAD found easiest, and takes H in one order. That choice matters: for one Ru precursor, adding other cycles' carbon fragments cut the growth 7 to 600 times, and the precursor's own deposition thousands of times.", "rates": "Harmonic transition-state theory, on the adsorbates' own modes less a saddle's lowest, with those under 50 cm⁻¹ raised to that, and ideal gases with their full entropy. There's no tunnelling, and equivalent paths count once. Diffusion and a molecule's landing in its adsorbed state are assumed to have no barrier. An atom joins or leaves a solid, with no barrier, as a bare adatom. On a flat face a lone one usually lies well above the solid, so the last ligand may leave more easily at a real step or island. A metal atom can also do so with one of the face's O, as at a kink, and in a further run with one halogen. Either can give etching, which may or may not be real. Where DFT's layers of a compound film's own elements, or of Al or Zn, gather into islands, atoms also pass straight between those and the solids, which can speed etching as well as growth, though a step's values are a lone adatom's. Other atoms first have to leave theirs.", "simulation": "Our own mean-field rate equations, with 15 sites a nm² and nothing fitted to measurements, ran from the clean face for up to 100 cycles. Residues can go on building up for thousands, so even a growth that isn't marked as still changing may later fall, or stop. By-products never return, one with a metal, Si or B but no C or H leaves no faster than its vapour pressure in that functional allows (where it isn't also a reactant, and the calculated solids and 100 Pa of O2 can make it up; RPBE's is often many powers of ten above the others', and can give false etching), and the face keeps its structure. In a cycle, residues stay on top and block the face, and a solid that their chemical potentials favour is only noted. The precursor was also run by itself, on the steps that all its cycles on this face share, and once more with its metal's carbides, nitrides, oxides and phosphides free to grow and one atomic layer of the film within reach. Any carbon of its own can also become graphite, with no barrier, in a third such run, and in no other. In those three its own O, and its N except on a nitride, are crowded as its other fragments are. No other solid has a surface of its own, so the model can miss the growth of an oxide that ends a real window. The cycles ended sooner only where they repeated exactly, or were very slow to integrate. Any others are marked as still changing if their deposit varied by over 5% plus 0.005 atoms a nm² in the last 30, unless they swing. A swing's mean can depend on the time steps. Si or B that nothing takes up stays adsorbed, so its dose limits itself by assumption. Bare foreign adatoms that are under 1e-20 a site name no solid, unless the face also holds islands of them, or bare carbon chains.", "crowding": "A fragment's binding weakens as in DFT's layers of it, or of one with the same two or more atoms other than H, and steeply beyond the densest, which a small cell can make too sharp for a large ligand. Any other, and NH3, is raised by the layer's spreading pressure times its van der Waals footprint, and if it's volatile by at most its binding. Any attraction in DFT's layers is left out, unless single atoms gather into islands. A gas with a calculated vapour pressure counts as volatile above 1e-4 Pa, a sharp switch that can itself start or stop the growth. Only this cycle's own layers lend their curves, so another cycle on this face may crowd the same fragment differently. A molecule that may lie on top of the layer takes almost no room, so one that evaporates slowly can pile up past a layer. A metal complex's saddle is raised as its reactants are, and any other by the mean of its two sides. There are no hydrogen bonds between unlike species, so NH3 and H2O are hindered too much. In 5678 of our rev-vdW-DF2 calculations of a fragment or a saddle in a layer of another, made after this rule was chosen, the mean rise was 0.52 eV, and 0.80 eV by this rule, whose mean error was 0.50 eV (77% of the rises' mean size). 40% of those layers were of O, CO, Cl or F, and 75% on pure metals. A full layer can jam, since a step's products need their whole size in it, which can give a false lack of growth. Growth can be very sensitive to those sizes: making one residue 7% smaller cut one cycle's a hundredfold, and giving fragments that differ only in H their own sizes, in place of one, moved some onsets by over 200 K, in several functionals alike. The model also assumes that H crowds only H, that bare metal atoms crowd only each other, that a co-reactant's own O, N, halogen, Si, B, Al or Zn species crowd only each other (but for O beside a halide or oxide precursor), and that all the rest crowd each other. In DFT's layers those groups do crowd each other. The assumption stands in for a real layer's defects and for reactions on top of it, so the groups' amounts can add up to more than a real face holds. One further run has a single group. Where a layer was calculated in two cells, and its lone fragment binds more strongly in the wider one than in the narrower, that gain is left out, as is any smaller repulsion."}, "checks_against_measurements": ["This model missed our pass mark against published processes (70% of each outcome right, and temperatures within 50 K, better than guessing their median and 75% in order). So did an earlier version, whose cases guided its changes. It ran at its own doses, on flat faces, and is fitted to no case, but wasn't built blind to any. Growth counted, self-limited or not, at any temperature that the paper tried, unless one foreign solid stayed favoured. The figures are rev-vdW-DF2's. Its new cases are too few for a pass. Of 6 processes that grew the metal, it grew it in 3, but all of those are just old cases with one more dose. In 6 that grew an oxide or a nitride, it grew no metal, but nothing else either. For 7 precursors, its temperatures of decomposition were a mean 219 K from the published ones (42% of the absolute temperature; +162 K with its sign), or 120 K (23%; +40 K) if their carbon can become graphite, against 85 K for guessing their median. Many of the published ones are only upper bounds, and one is disputed. On the old cases, which are no test of the changes, it grew the metal in 19 of the 24 that did (RPBE in 4, and rev-vdW-DF2 in 2 if every adsorbate crowds every other), and wrongly in 3 of the 11 that didn't. It was off by 78 K (16%; +58 K) in 18 lowest reported temperatures of growth, against 47 K for guessing, and by 267 K (50%; +255 K) in 8 of decomposition, or 126 K (24%; +37 K) with graphite, against 86 K. Temperatures outside 50 to 650 °C count as those ends, and without graphite 9 of the 15 precursors didn't decompose below 650 °C. Most of the processes that grew the metal burn the ligands of Ru, Rh or Ir, and none confirms the model's growth from a chloride, or of a silicide or an aluminide.", "Against the tabulated enthalpies of 26 whole reactions of 12 precursors (halides, carbonyls and RuO₄), for each molecule of precursor, the mean absolute error was 1.57 eV (47% of the mean size) in rev-vdW-DF2, 1.59 (47%) in r²SCAN+rVV10, 1.94 (57%) in optB88-vdW and 1.76 (52%) in RPBE. Every one was too far uphill in every method, so the methods' spread doesn't show this error. VASP repeated three of them in all but RPBE, and was a further 0.05 to 0.36 eV uphill (2% to 13% of the error). In rev-vdW-DF2, 93 differences between them of over 0.3 eV (5.1 on average) were 15% off, and 95% had the right sign. So rev-vdW-DF2 missed our pass mark (0.5 eV and 15%). For 3 that burn two precursors' ligands, the mean absolute error was 5.53 eV (8.9% of the mean size) in rev-vdW-DF2, 4.46 (7.1%) in r²SCAN+rVV10, 5.67 (9.1%) in optB88-vdW and 4.88 (7.8%) in RPBE. So rev-vdW-DF2 missed our pass mark (the same).", "Against 15 barriers of small molecules on Ru, Rh, Ir and NiAl, derived from measurements (three are those of functionals that match molecular beams, one of them RPBE), the mean absolute error was 0.41 eV (46% of the mean size) in rev-vdW-DF2, 0.50 (55%) in r²SCAN+rVV10, 0.35 (39%) in optB88-vdW and 0.16 (18%) in RPBE. On average rev-vdW-DF2 put the 7 from the gas 0.56 eV (77%) too low, the 5 splittings on the surface 0.29 eV (31%) too low and the 3 recombinations 0.28 eV (22%) too high. In rev-vdW-DF2, 29 differences between them of over 0.2 eV (0.87 on average) were 58% off, and 86% had the right sign. So rev-vdW-DF2 missed our pass mark (0.2 eV and 25%, with differences under 50% off and 85% right in sign). RPBE met it. Trends between faces are barely tested. No measured case had a halogen, a precursor or a large ligand, or was on Mo or a silicide.", "Against 9 binding energies of H, O and small molecules on Ru, Rh and Ir, derived from measurements, the mean absolute error was 0.33 eV (29% of the mean size) in rev-vdW-DF2, 0.49 (43%) in r²SCAN+rVV10, 0.33 (29%) in optB88-vdW and 0.29 (25%) in RPBE. In rev-vdW-DF2, all of them were too strong. RPBE's error is mostly that of NH₃ and two alkanes, which it binds too weakly or not at all. In rev-vdW-DF2, 7 differences between them of over 0.2 eV (0.61 on average) were 25% off, and 100% had the right sign. So rev-vdW-DF2 missed our pass mark (0.2 eV and 25%, with differences under 50% off and 85% right in sign). Trends between faces are barely tested. No measured case had a halogen, a precursor or a large ligand, or was on Mo or a compound."], "this_network": {"fragments": 75, "steps": {"with a saddle": 103, "with no saddle on their lowest proposed path": 3, "with an estimated top": 5, "dropped, since a fragment of theirs falls apart by itself": 3}, "layers": 14}, "how_steps_are_given": "Each functional's list is the reaction energy and the barrier (electronic, in eV), and log10 of the rate constant per second at 200, 300 and 400 °C. All are for the bare face, and count from reactants that lie apart, so crowding changes them. A rate is the constant times each reactant's coverage, and a landing's is for one site at its dose's pressure. The bonds and the prefactor are rev-vdW-DF2's, and the prefactor goes with the electronic barrier at 300 °C. The lists of fastest steps rank only scissions, chosen transfers and desorption, and not additions or most other reverse steps, which may be faster.", "cycle": {"simulation": "rev-vdW-DF2's at 400 °C", "outcome": "no growth of Ru, with solid C favoured", "route": "A closed route for one unit of film, which doesn't run at any useful rate. It's pieced together from the commonest steps in any of that simulation's cycles, with a preference for taking up a co-reactant and for ordinary by-products.", "net": {"reaction": "Ru(acac)3(g) + 3/2 SiH(CH3)3(g) → Ru(s) + 3/2 SiH3OC(CH3)(CHC(CH3)(O))(g) + 21/4 C2H4(g) + 3/2 CO2(g)", "electronic energy, and free energy at 200, 300 and 400 °C with each gas at 1 bar, in eV": {"rev-vdW-DF2": [4.97, 0.23, -0.64, -1.51], "r²SCAN+rVV10": [5.95, 1.22, 0.34, -0.52], "optB88-vdW": [5.03, 0.3, -0.58, -1.44], "RPBE": [3.63, -1.1, -1.98, -2.84]}, "agreement": "The functionals disagree on the sign at 300 °C, where they differ by up to 2.32 eV, or 262% of its mean size.", "by_other_methods": {"about": "Enthalpy at 298 K, partly from measurement. The gases and the solid's free atoms are in each method, in Gaussians, with rev-vdW-DF2's vibrations. The atoms condense by their elements' measured enthalpies of sublimation (CRC Handbook, 2000), and a compound forms from its elements in rev-vdW-DF2. It has no spin–orbit coupling, whose lowering of a heavy atom would put deposition further downhill. No rate or simulation uses it. Against the tabulated enthalpies of 12 reductions of gaseous halides and oxides by H₂, the mean absolute error was 0.46 eV (20% of the mean size) in ωB97M-V, 0.55 (23%) in ωB97M(2) and 0.35 (15%) in CCSD(T). So ωB97M-V missed our pass mark (0.5 eV and 15%). On the 26 reactions by which the slabs' methods were checked, the mean absolute error was 0.72 eV (21% of the mean size) in ωB97M-V, 0.85 (25%) in ωB97M(2) and 0.32 (9.4%) in CCSD(T). On the 3 that burn ligands, the mean absolute error was 1.68 eV (2.7% of the mean size) in ωB97M-V, 1.68 (2.7%) in ωB97M(2) and 0.32 (2.1%) in CCSD(T) (on the 1 that gave a value). No scored case had Rh or Ir.", "enthalpy_at_25_°C_eV": {"ωB97M-V": 4.18, "ωB97M(2)": 4.53}}}, "doses": [{"dose": "Ru(acac)3", "sum": "Ru(acac)3(g) + 3 C2* + 3/2 Si* → Ru(s) + 3/2 SiH3OC(CH3)(CHC(CH3)(O))(g) + 3/2 CO2(g) + 6 CHC*", "steps": [{"step": "Ru(acac)3(g) → Ru(acac)3*", "rev-vdW-DF2": [-3.3, 0.0, 3.6, 3.6, 3.5], "r²SCAN+rVV10": [-3.88, 0.0, 3.6, 3.6, 3.5], "optB88-vdW": [-3.23, 0.0, 3.6, 3.6, 3.5], "RPBE": [1.01, 1.01, -16.8, -15.0, -13.7]}, {"step": "Ru(acac)3* → Ru(acac)2* + acac*", "note": "Its top is the highest of several saddles.", "rev-vdW-DF2": [-1.77, 0.41, 8.1, 8.9, 9.5], "r²SCAN+rVV10": [-1.97, 0.45, 7.7, 8.6, 9.2], "optB88-vdW": [-1.48, 0.37, 8.5, 9.3, 9.8], "RPBE": [-0.64, 0.32, 9.1, 9.8, 10.2], "bonds_at_the_saddle": "Ru–O 2.08 Å", "log10_prefactor": 12.5}, {"step": "Ru(acac)2* → Ru(CH3C(O)CHC(CH2)O)(acac)* + H*", "rev-vdW-DF2": [-0.67, 0.23, 11.9, 12.1, 12.3], "r²SCAN+rVV10": [-0.81, 0.16, 12.7, 12.8, 12.9], "optB88-vdW": [-0.61, 0.32, 11.0, 11.3, 11.6], "RPBE": [-0.55, 0.34, 10.7, 11.1, 11.4], "bonds_at_the_saddle": "C–H 1.40 Å", "log10_prefactor": 14.1}, {"step": "Ru(CH3C(O)CHC(CH2)O)(acac)* → Ru(acac)* + CH3C(O)CHC(CH2)O*", "note": "Its top is the highest of several saddles.", "rev-vdW-DF2": [0.34, 1.27, 0.2, 2.5, 4.1], "r²SCAN+rVV10": [0.42, 1.4, -1.2, 1.3, 3.1], "optB88-vdW": [0.26, 1.33, -0.4, 2.0, 3.7], "RPBE": [-0.86, 1.04, 2.6, 4.5, 5.8], "bonds_at_the_saddle": "Ru–O 2.94 Å", "log10_prefactor": 13.6}, {"step": "Ru(acac)* → Ru* + acac*", "times": "1/2", "rev-vdW-DF2": [-0.22, 0.58, 6.5, 7.4, 8.1], "r²SCAN+rVV10": [-0.29, 0.49, 7.5, 8.2, 8.8], "optB88-vdW": [-0.07, 0.67, 5.5, 6.6, 7.4], "RPBE": [0.7, 1.43, -2.6, -0.1, 1.7], "bonds_at_the_saddle": "Ru–O 2.18 Å", "log10_prefactor": 12.5}, {"step": "Ru(acac)* → Ru(CH3C(O)CHC(CH2)O)* + H*", "times": "1/2", "rev-vdW-DF2": [-0.72, 0.23, 10.7, 10.9, 11.0], "r²SCAN+rVV10": [-0.91, 0.08, 12.4, 12.2, 12.1], "optB88-vdW": [-0.56, 0.43, 8.6, 9.2, 9.5], "RPBE": [0.11, 1.06, 1.9, 3.6, 4.8], "bonds_at_the_saddle": "C–H 1.39 Å", "log10_prefactor": 12.9}, {"step": "Ru(CH3C(O)CHC(CH2)O)* → Ru* + CH3C(O)CHC(CH2)O*", "times": "1/2", "rev-vdW-DF2": [-0.05, 0.51, 7.1, 8.0, 8.7], "r²SCAN+rVV10": [-0.1, 0.51, 7.1, 8.0, 8.7], "optB88-vdW": [0.04, 0.51, 7.1, 8.0, 8.7], "RPBE": [0.18, 0.55, 6.7, 7.7, 8.4], "bonds_at_the_saddle": "Ru–O 2.33 Å", "log10_prefactor": 12.5}, {"step": "CH3C(O)CHC(CH2)O* → CH2C(O)CHC(CH2)O* + H*", "times": "3/2", "rev-vdW-DF2": [-0.6, 0.17, 11.9, 12.1, 12.2], "r²SCAN+rVV10": [-0.65, 0.18, 11.8, 12.0, 12.1], "optB88-vdW": [-0.53, 0.25, 11.0, 11.3, 11.5], "RPBE": [-0.47, 0.27, 10.9, 11.2, 11.4], "bonds_at_the_saddle": "C–H 1.44 Å", "log10_prefactor": 13.5}, {"step": "CH2C(O)CHC(CH2)O* → CH2C(O)CHC(CH)O* + H*", "times": "3/2", "rev-vdW-DF2": [0.43, 0.96, 4.6, 6.2, 7.2], "r²SCAN+rVV10": [0.42, 0.98, 4.4, 6.0, 7.1], "optB88-vdW": [0.56, 1.09, 3.3, 5.0, 6.3], "RPBE": [0.59, 1.13, 2.9, 4.7, 6.0], "bonds_at_the_saddle": "C–H 1.65 Å", "log10_prefactor": 14.6}, {"step": "CH2C(O)CHC(CH)O* → CH2C(O)CHC(C)O* + H*", "times": "3/2", "rev-vdW-DF2": [-0.2, 0.45, 9.4, 10.1, 10.6], "r²SCAN+rVV10": [-0.29, 0.41, 9.9, 10.5, 10.9], "optB88-vdW": [-0.16, 0.5, 8.9, 9.7, 10.2], "RPBE": [-0.2, 0.45, 9.4, 10.1, 10.5], "bonds_at_the_saddle": "C–H 1.62 Å", "log10_prefactor": 14.0}, {"step": "CH2C(O)CHC(C)O* → CH2C(CH)O* + CCO*", "times": "3/2", "rev-vdW-DF2": [0.13, 0.92, 5.1, 6.7, 7.9], "r²SCAN+rVV10": [0.21, 1.06, 3.6, 5.5, 6.9], "optB88-vdW": [0.12, 0.91, 5.2, 6.8, 8.0], "RPBE": [-0.25, 0.66, 7.9, 9.1, 9.9], "bonds_at_the_saddle": "C–C 1.93 Å", "log10_prefactor": 14.9}, {"step": "CH2C(CH)O* → CH2C(C)O* + H*", "times": "3/2", "rev-vdW-DF2": [-0.27, 0.37, 10.2, 10.7, 11.1], "r²SCAN+rVV10": [-0.33, 0.36, 10.3, 10.8, 11.2], "optB88-vdW": [-0.23, 0.41, 9.7, 10.3, 10.8], "RPBE": [-0.22, 0.41, 9.7, 10.3, 10.8], "bonds_at_the_saddle": "C–H 1.61 Å", "log10_prefactor": 14.0}, {"step": "CH2C(C)O* → CCO* + CH2*", "times": "3/2", "rev-vdW-DF2": [-0.27, 0.54, 8.8, 9.7, 10.3], "r²SCAN+rVV10": [-0.24, 0.63, 7.9, 9.0, 9.7], "optB88-vdW": [-0.24, 0.61, 8.1, 9.1, 9.8], "RPBE": [-0.49, 0.41, 10.3, 10.9, 11.3], "bonds_at_the_saddle": "C–C 1.91 Å", "log10_prefactor": 14.5}, {"step": "CCO* → CO* + C*", "times": "3", "rev-vdW-DF2": [-0.63, 0.38, 9.0, 9.6, 10.0], "r²SCAN+rVV10": [-0.81, 0.31, 9.7, 10.2, 10.6], "optB88-vdW": [-0.62, 0.43, 8.4, 9.2, 9.7], "RPBE": [-0.59, 0.44, 8.4, 9.1, 9.6], "bonds_at_the_saddle": "C–C 1.76 Å", "log10_prefactor": 13.0}, {"step": "CO* → C* + O*", "times": "3/2", "rev-vdW-DF2": [-0.25, 2.03, -8.7, -5.1, -2.5], "r²SCAN+rVV10": [-0.44, 2.07, -9.1, -5.4, -2.8], "optB88-vdW": [-0.18, 2.13, -9.8, -5.9, -3.2], "RPBE": [0.21, 2.42, -12.9, -8.5, -5.4], "bonds_at_the_saddle": "C–O 1.77 Å", "log10_prefactor": 12.8}, {"step": "CO* + O* → CO2*", "times": "3/2", "rev-vdW-DF2": [1.39, 1.67, -4.9, -1.8, 0.4], "r²SCAN+rVV10": [1.45, 1.85, -6.7, -3.3, -0.9], "optB88-vdW": [1.46, 1.68, -5.0, -1.9, 0.3], "RPBE": [1.5, 1.68, -4.9, -1.8, 0.3], "bonds_at_the_saddle": "O–C 1.69 Å", "log10_prefactor": 12.9}, {"step": "CO2* → CO2(g)", "times": "3/2", "rev-vdW-DF2": [0.5, 0.5, 10.9, 11.8, 12.4], "r²SCAN+rVV10": [0.74, 0.74, 8.3, 9.7, 10.6], "optB88-vdW": [0.45, 0.45, 11.4, 12.2, 12.8], "RPBE": [-0.37, 0.0, 13.0, 13.1, 13.1], "log10_prefactor": 16.2}, {"step": "CH2* → CH* + H*", "times": "3/2", "rev-vdW-DF2": [-0.59, 0.07, 12.9, 12.9, 13.0], "r²SCAN+rVV10": [-0.65, 0.06, 13.0, 13.0, 13.0], "optB88-vdW": [-0.57, 0.08, 12.7, 12.8, 12.8], "RPBE": [-0.55, 0.07, 12.8, 12.9, 12.9], "bonds_at_the_saddle": "C–H 1.50 Å", "log10_prefactor": 13.5}, {"step": "C2* + H* → CHC*", "times": "3", "rev-vdW-DF2": [-0.48, 0.82, 4.7, 6.3, 7.4], "r²SCAN+rVV10": [-0.42, 0.89, 4.1, 5.7, 6.9], "optB88-vdW": [-0.52, 0.83, 4.7, 6.3, 7.3], "RPBE": [-0.55, 0.82, 4.8, 6.3, 7.4], "bonds_at_the_saddle": "C–H 1.60 Å", "log10_prefactor": 13.5}, {"step": "Si* + H* → SiH*", "times": "3/2", "rev-vdW-DF2": [0.24, 0.34, 9.9, 10.5, 11.0], "r²SCAN+rVV10": [0.25, 0.36, 9.6, 10.3, 10.8], "optB88-vdW": [0.18, 0.32, 10.1, 10.7, 11.1], "RPBE": [0.11, 0.3, 10.3, 10.9, 11.3], "bonds_at_the_saddle": "Si–H 2.09 Å", "log10_prefactor": 13.5}, {"step": "SiH* + H* → SiH2*", "times": "3/2", "rev-vdW-DF2": [0.13, 0.14, 11.5, 11.9, 12.1], "r²SCAN+rVV10": [0.11, 0.14, 11.7, 12.0, 12.2], "optB88-vdW": [0.11, 0.13, 11.7, 12.0, 12.3], "RPBE": [0.09, 0.12, 11.9, 12.2, 12.4], "bonds_at_the_saddle": "Si–H 2.31 Å", "log10_prefactor": 13.1}, {"step": "acac* + SiH2* → SiH2OC(CH3)(CHC(CH3)(O))*", "times": "3/2", "rev-vdW-DF2": [0.01, 0.59, 7.4, 8.5, 9.2], "r²SCAN+rVV10": [0.02, 0.59, 7.5, 8.5, 9.3], "optB88-vdW": [-0.03, 0.57, 7.7, 8.7, 9.4], "RPBE": [0.1, 0.57, 7.7, 8.7, 9.4], "bonds_at_the_saddle": "O–Si 2.42 Å", "log10_prefactor": 13.7}, {"step": "SiH2OC(CH3)(CHC(CH3)(O))* + H* → SiH3OC(CH3)(CHC(CH3)(O))(g)", "times": "3/2", "note": "No minimum was found for SiH3OC(CH3)(CHC(CH3)(O))*, whose pieces stand for it.", "rev-vdW-DF2": [4.33, 4.33, -26.5, -18.3, -12.5], "r²SCAN+rVV10": [5.01, 5.01, -33.8, -24.3, -17.6], "optB88-vdW": [4.04, 4.04, -23.4, -15.7, -10.4], "RPBE": [1.91, 1.91, -0.7, 3.0, 5.6], "log10_prefactor": 19.8}, {"step": "C* + H* → CH*", "times": "3/2", "rev-vdW-DF2": [-0.05, 0.79, 4.9, 6.4, 7.5], "r²SCAN+rVV10": [0.04, 0.86, 4.2, 5.8, 7.0], "optB88-vdW": [-0.11, 0.79, 5.0, 6.4, 7.5], "RPBE": [-0.12, 0.78, 5.1, 6.6, 7.6], "bonds_at_the_saddle": "C–H 1.62 Å", "log10_prefactor": 13.4}, {"step": "CH* + C* → CHC*", "times": "3", "rev-vdW-DF2": [0.3, 1.35, -1.4, 1.1, 2.9], "r²SCAN+rVV10": [0.41, 1.48, -2.8, 0.0, 1.9], "optB88-vdW": [0.32, 1.36, -1.5, 1.1, 2.8], "RPBE": [0.26, 1.31, -0.9, 1.5, 3.2], "bonds_at_the_saddle": "C–C 2.12 Å", "log10_prefactor": 13.0}, {"step": "Ru* → Ru(s)", "reaction_energy_eV": {"rev-vdW-DF2": -1.34, "r²SCAN+rVV10": -1.37, "optB88-vdW": -1.26, "RPBE": -1.24}}]}, {"dose": "SiH(CH3)3", "sum": "3/2 SiH(CH3)3(g) + 6 CHC* → 21/4 C2H4(g) + 3 C2* + 3/2 Si*", "steps": [{"step": "SiH(CH3)3(g) → SiH(CH3)3*", "times": "3/2", "rev-vdW-DF2": [-0.42, 0.0, 5.0, 4.9, 4.9], "r²SCAN+rVV10": [-0.57, 0.0, 5.0, 4.9, 4.9], "optB88-vdW": [-0.51, 0.0, 5.0, 4.9, 4.9], "RPBE": [0.35, 0.35, -1.5, -0.7, 0.0]}, {"step": "SiH(CH3)3* → Si(CH3)3* + H*, with no saddle by assumption", "times": "3/2", "note": "Many starts of SiH(CH3)3* fell apart as they relaxed on the learned potential PET-MAD, so the simulation lets it split and rejoin with no saddle, beside any path that has one. DFT didn't test that.", "reaction_energy_eV": {"rev-vdW-DF2": -1.41, "r²SCAN+rVV10": -1.64, "optB88-vdW": -1.14, "RPBE": -0.78}}, {"step": "Si(CH3)3* → Si(CH3)2* + CH3*", "times": "3/2", "rev-vdW-DF2": [-0.53, 0.17, 10.9, 11.2, 11.4], "r²SCAN+rVV10": [-0.56, 0.16, 10.9, 11.2, 11.4], "optB88-vdW": [-0.43, 0.19, 10.6, 11.0, 11.2], "RPBE": [-0.43, 0.22, 10.3, 10.7, 11.0], "bonds_at_the_saddle": "Si–C 2.21 Å", "log10_prefactor": 12.7}, {"step": "Si(CH3)2* → SiCH3* + CH3*", "times": "3/2", "rev-vdW-DF2": [-0.56, 0.18, 10.8, 11.2, 11.4], "r²SCAN+rVV10": [-0.61, 0.17, 10.9, 11.2, 11.4], "optB88-vdW": [-0.45, 0.21, 10.5, 10.9, 11.2], "RPBE": [-0.41, 0.23, 10.2, 10.7, 11.0], "bonds_at_the_saddle": "Si–C 2.28 Å", "log10_prefactor": 12.7}, {"step": "SiCH3* → CH3* + Si*", "times": "3/2", "rev-vdW-DF2": [0.3, 1.11, 1.0, 2.9, 4.3], "r²SCAN+rVV10": [0.28, 1.14, 0.6, 2.6, 4.0], "optB88-vdW": [0.4, 1.15, 0.5, 2.5, 4.0], "RPBE": [0.73, 1.4, -2.1, 0.4, 2.1], "bonds_at_the_saddle": "C–Si 2.36 Å", "log10_prefactor": 12.6}, {"step": "CH3* → CH2* + H*", "times": "9/2", "rev-vdW-DF2": [-0.19, 0.44, 9.4, 10.0, 10.5], "r²SCAN+rVV10": [-0.24, 0.43, 9.4, 10.0, 10.5], "optB88-vdW": [-0.13, 0.49, 8.8, 9.6, 10.1], "RPBE": [-0.12, 0.48, 8.9, 9.6, 10.1], "bonds_at_the_saddle": "C–H 1.59 Å", "log10_prefactor": 13.8}, {"step": "CH2* → CH* + H*", "times": "9/2", "values": "as above"}, {"step": "CH* → C* + H*", "times": "9/4", "rev-vdW-DF2": [0.05, 0.84, 5.2, 6.6, 7.6], "r²SCAN+rVV10": [-0.04, 0.82, 5.4, 6.8, 7.8], "optB88-vdW": [0.11, 0.9, 4.6, 6.1, 7.2], "RPBE": [0.12, 0.9, 4.7, 6.2, 7.2], "bonds_at_the_saddle": "C–H 1.62 Å", "log10_prefactor": 14.1}, {"step": "CH* + C* → CHC*", "times": "9/4", "values": "as above"}, {"step": "CHC* → C2* + H*", "times": "3", "rev-vdW-DF2": [0.48, 1.31, 0.7, 2.9, 4.5], "r²SCAN+rVV10": [0.42, 1.31, 0.7, 2.9, 4.5], "optB88-vdW": [0.52, 1.35, 0.3, 2.6, 4.2], "RPBE": [0.55, 1.37, 0.0, 2.4, 4.0], "bonds_at_the_saddle": "C–H 1.60 Å", "log10_prefactor": 14.4}, {"step": "CHC* + H* → CH2C*", "times": "21/4", "rev-vdW-DF2": [0.1, 0.9, 3.8, 5.4, 6.6], "r²SCAN+rVV10": [0.18, 0.94, 3.3, 5.1, 6.3], "optB88-vdW": [-0.03, 0.91, 3.7, 5.4, 6.6], "RPBE": [-0.05, 0.89, 3.9, 5.6, 6.8], "bonds_at_the_saddle": "C–H 1.48 Å", "log10_prefactor": 13.4}, {"step": "CH2C* + H* → CH2CH*", "times": "21/4", "rev-vdW-DF2": [0.52, 0.62, 6.5, 7.7, 8.5], "r²SCAN+rVV10": [0.57, 0.66, 6.1, 7.3, 8.2], "optB88-vdW": [0.5, 0.62, 6.5, 7.7, 8.5], "RPBE": [0.49, 0.6, 6.7, 7.8, 8.6], "bonds_at_the_saddle": "C–H 1.52 Å", "log10_prefactor": 13.1}, {"step": "CH2CH* + H* → C2H4*", "times": "21/4", "rev-vdW-DF2": [0.31, 0.59, 6.7, 7.9, 8.7], "r²SCAN+rVV10": [0.35, 0.62, 6.4, 7.6, 8.4], "optB88-vdW": [0.27, 0.59, 6.7, 7.9, 8.7], "RPBE": [0.28, 0.58, 6.8, 8.0, 8.7], "bonds_at_the_saddle": "C–H 1.57 Å", "log10_prefactor": 13.1}, {"step": "C2H4* → C2H4(g)", "times": "21/4", "rev-vdW-DF2": [1.45, 1.45, 1.4, 4.1, 6.0], "r²SCAN+rVV10": [1.72, 1.72, -1.5, 1.7, 3.9], "optB88-vdW": [1.28, 1.28, 3.3, 5.6, 7.3], "RPBE": [0.53, 0.53, 11.2, 12.2, 12.9], "log10_prefactor": 16.9}]}]}, "competing_reactions": {"fastest_steps_of_each_reactant_and_ligand": {"Ru(acac)3*": [{"step": "Ru(acac)3* → Ru(CH3C(O)CHC(CH2)O)(acac)2* + H*", "rev-vdW-DF2": [-1.77, 0.24, 11.6, 11.9, 12.0], "r²SCAN+rVV10": [-2.25, 0.13, 12.8, 12.8, 12.8], "optB88-vdW": [-1.5, 0.34, 10.5, 10.9, 11.3], "RPBE": [-0.39, 0.28, 11.2, 11.5, 11.7], "bonds_at_the_saddle": "C–H 1.42 Å", "log10_prefactor": 14.0}, {"step": "Ru(acac)3* → Ru(acac)2* + acac*", "values": "as above"}, {"step": "Ru(acac)3* + H* → Ru(acac)2* + Hacac*", "note": "Its top isn't a converged saddle, but is held where a learned potential's was.", "rev-vdW-DF2": [-1.18, 1.11, 1.6, 3.7, 5.1], "r²SCAN+rVV10": [-1.3, 1.11, 1.7, 3.7, 5.2], "optB88-vdW": [-0.93, 1.08, 1.9, 3.9, 5.3], "RPBE": [-0.16, 0.96, 3.2, 5.0, 6.3], "log10_prefactor": 13.4}, {"step": "Ru(acac)3* → Ru(acac)3(g)", "rev-vdW-DF2": [3.3, 3.3, -12.5, -6.3, -1.9], "r²SCAN+rVV10": [3.88, 3.88, -18.7, -11.4, -6.3], "optB88-vdW": [3.23, 3.23, -11.8, -5.7, -1.4], "RPBE": [-1.01, 0.0, 13.0, 13.1, 13.1], "log10_prefactor": 22.7}], "SiH(CH3)3*": [{"step": "SiH(CH3)3* → Si(CH3)3* + H*, with no saddle by assumption", "values": "as above"}, {"step": "SiH(CH3)3* → SiH(CH3)3(g)", "rev-vdW-DF2": [0.42, 0.42, 11.2, 11.8, 12.3], "r²SCAN+rVV10": [0.57, 0.57, 9.6, 10.5, 11.1], "optB88-vdW": [0.51, 0.51, 10.3, 11.1, 11.6], "RPBE": [-0.35, 0.0, 13.0, 13.1, 13.1], "log10_prefactor": 15.6}, {"step": "SiH(CH3)3* → Si(CH3)3* + H*", "rev-vdW-DF2": [-1.41, 0.14, 11.4, 11.7, 11.9], "r²SCAN+rVV10": [-1.64, 0.17, 11.1, 11.4, 11.7], "optB88-vdW": [-1.14, 0.13, 11.6, 11.8, 12.0], "RPBE": [-0.78, 0.0, 12.9, 12.9, 12.9], "bonds_at_the_saddle": "Si–H 1.50 Å", "log10_prefactor": 12.9}], "acac*": [{"step": "acac* → CH3C(O)CHC(CH2)O* + H*", "rev-vdW-DF2": [-0.54, 0.24, 12.0, 12.2, 12.4], "r²SCAN+rVV10": [-0.72, 0.12, 13.0, 13.1, 13.1], "optB88-vdW": [-0.45, 0.34, 11.0, 11.4, 11.7], "RPBE": [-0.41, 0.34, 11.0, 11.4, 11.7], "bonds_at_the_saddle": "C–H 1.43 Å", "log10_prefactor": 14.4}]}, "the_precursor_alone": {"about": "One dose and purge of the precursor on the clean face at 400 °C, in rev-vdW-DF2's simulation.", "gases_given_off_less_taken_up_per_nm2": {"H2(g)": 8.9, "CO(g)": 5.1, "Ru(acac)3(g)": -0.85}, "left_on_each_nm2": {"C2*": 2.9, "C*": 1.8}, "one_of_its_routes": "Ru(acac)3(g) → Ru(s) + 6 CO(g) + 21/2 H2(g) + 3 C2* + 3 C*", "steps": [{"step": "Ru(acac)3(g) → Ru(acac)3*", "values": "as above"}, {"step": "Ru(acac)3* → Ru(CH3C(O)CHC(CH2)O)(acac)2* + H*", "values": "as above"}, {"step": "Ru(CH3C(O)CHC(CH2)O)(acac)2* → Ru(acac)2* + CH3C(O)CHC(CH2)O*", "rev-vdW-DF2": [-0.54, 0.59, 7.0, 8.1, 8.9], "r²SCAN+rVV10": [-0.44, 0.82, 4.5, 6.1, 7.2], "optB88-vdW": [-0.43, 0.57, 7.3, 8.3, 9.1], "RPBE": [-0.67, 0.37, 9.4, 10.1, 10.6], "bonds_at_the_saddle": "Ru–O 2.77 Å", "log10_prefactor": 13.3}, {"step": "Ru(acac)2* → Ru(CH3C(O)CHC(CH2)O)(acac)* + H*", "values": "as above"}, {"step": "Ru(CH3C(O)CHC(CH2)O)(acac)* → Ru(acac)* + CH3C(O)CHC(CH2)O*", "values": "as above"}, {"step": "Ru(acac)* → Ru(CH3C(O)CHC(CH2)O)* + H*", "values": "as above"}, {"step": "Ru(CH3C(O)CHC(CH2)O)* → Ru* + CH3C(O)CHC(CH2)O*", "values": "as above"}, {"step": "CH3C(O)CHC(CH2)O* → CH2C(O)CHC(CH2)O* + H*", "times": "3", "values": "as above"}, {"step": "CH2C(O)CHC(CH2)O* → CH2C(O)CHC(CH)O* + H*", "times": "3", "values": "as above"}, {"step": "CH2C(O)CHC(CH)O* → CH2C(O)CHC(C)O* + H*", "times": "3", "values": "as above"}, {"step": "CH2C(O)CHC(C)O* → CH2C(CH)O* + CCO*", "times": "3", "values": "as above"}, {"step": "CH2C(CH)O* → CH2C(C)O* + H*", "times": "3", "values": "as above"}, {"step": "CH2C(C)O* → CCO* + CH2*", "times": "3", "values": "as above"}, {"step": "CCO* → CO* + C*", "times": "6", "values": "as above"}, {"step": "CO* → CO(g)", "times": "6", "rev-vdW-DF2": [2.03, 2.03, -5.3, -1.7, 0.8], "r²SCAN+rVV10": [2.22, 2.22, -7.3, -3.4, -0.6], "optB88-vdW": [1.99, 1.99, -4.8, -1.3, 1.1], "RPBE": [1.65, 1.65, -1.2, 1.7, 3.7], "log10_prefactor": 16.2}, {"step": "CH2* → CH* + H*", "times": "3", "values": "as above"}, {"step": "CH* + C* → CHC*", "times": "3", "values": "as above"}, {"step": "CHC* → C2* + H*", "times": "3", "values": "as above"}, {"step": "2 H* → H2*, with no saddle by assumption", "times": "21/2", "note": "Many starts of H2* fell apart as they relaxed on the learned potential PET-MAD, so the simulation lets it split and rejoin with no saddle, beside any path that has one. DFT didn't test that.", "reaction_energy_eV": {"rev-vdW-DF2": 0.71, "r²SCAN+rVV10": 0.77, "optB88-vdW": 0.67, "RPBE": 0.66}}, {"step": "H2* → H2(g)", "times": "21/2", "rev-vdW-DF2": [0.52, 0.52, 9.1, 9.9, 10.5], "r²SCAN+rVV10": [0.69, 0.69, 7.3, 8.5, 9.3], "optB88-vdW": [0.44, 0.44, 9.9, 10.6, 11.1], "RPBE": [0.28, 0.28, 11.6, 12.0, 12.3], "log10_prefactor": 14.5}, {"step": "Ru* → Ru(s)", "values": "as above"}]}, "by_thermodynamics": {"about": "Each reactant's most favourable overall reaction by itself or with the film, whatever its rate, among the calculated solids and this network's gases, by rev-vdW-DF2's free energy at 300 °C.", "Ru(acac)3": {"reaction": "Ru(acac)3(g) → Ru(s) + 27/4 C(s) + 3 CO2(g) + 21/4 CH4(g)", "electronic energy, and free energy at 200, 300 and 400 °C with each gas at 1 bar, in eV": {"rev-vdW-DF2": [-4.47, -9.47, -10.4, -11.32], "r²SCAN+rVV10": [-4.12, -9.11, -10.05, -10.97], "optB88-vdW": [-4.3, -9.3, -10.24, -11.15], "RPBE": [-5.27, -10.27, -11.2, -12.12]}, "agreement": "The functionals agree on the sign at 300 °C, where they differ by up to 1.15 eV, or 11% of its mean size."}, "SiH(CH3)3": {"reaction": "Ru(s) + SiH(CH3)3(g) → RuSi(s) + 1/2 C(s) + 5/2 CH4(g)", "electronic energy, and free energy at 200, 300 and 400 °C with each gas at 1 bar, in eV": {"rev-vdW-DF2": [-1.58, -2.31, -2.47, -2.61], "r²SCAN+rVV10": [-1.66, -2.39, -2.54, -2.69], "optB88-vdW": [-1.34, -2.07, -2.23, -2.37], "RPBE": [-1.55, -2.28, -2.44, -2.58]}, "agreement": "The functionals agree on the sign at 300 °C, where they differ by up to 0.31 eV, or 13% of its mean size."}}, "decomposition_in_the_gas": {"method": "Single points in Gaussian bases in our DFT code, on PBE0-D3(BJ) structures, for the single steps that a search with the learned potential OrbMol-v2 found likeliest. Saddles have transition-state theory's rates, and bonds that break without one a ceiling, from rejoining at every collision. The rates are for 10 Pa of the vapour in 100 Pa of N2, and are forward ones alone, so less is lost where the products rejoin. Surfaces, chains and routes of several steps aren't counted, and can be far faster. Against 5 measured rates of silanes' and aluminium alkyls' eliminations at high pressure, the rates were off by a mean factor of 18.1 in ωB97M-V, 19.8 in PBE0-D3(BJ) and 86.0 in r²SCAN-D4. As free-energy barriers, in ωB97M-V, 8 differences between them of over 0.2 eV (0.68 on average) were 29% off, and 100% had the right sign. So ωB97M-V missed our pass mark (tenfold, with differences under 50% off and 85% right in sign). No transition metal's rate was checked, nor the slowing at low pressure. These rates aren't in the simulation.", "Ru(acac)3": {"fastest_at_400_°C": "Ru(acac)3 → Ru(CH3C(O)CHCO)(acac)2 + CH3", "log10 of a ceiling on the calculated channels' forward rate per second at 200, 300 and 400 °C": {"ωB97M-V": [-11.2, -6.0, -2.2], "PBE0-D3(BJ)": [-10.8, -5.5, -1.7], "r²SCAN-D4": [-7.6, -3.1, 0.1], "ωB97M(2)": [-9.3, -4.5, -1.1]}}, "SiH(CH3)3": {"fastest_at_400_°C": "SiH(CH3)3 → Si(CH3)2 + CH4", "log10 of the calculated channels' forward rate per second at 200, 300 and 400 °C": {"ωB97M-V": [-21.5, -15.3, -10.8], "PBE0-D3(BJ)": [-20.0, -14.0, -9.5], "r²SCAN-D4": [-19.3, -13.0, -8.4], "ωB97M(2)": [-22.0, -15.7, -11.0], "CCSD(T)": [-21.1, -14.9, -10.3]}}}}, "simulated_growth": {"about": "Simulated every 25 °C. Growth is the metal's atoms a nm² in the last cycle, and counts from 0.15. It's unlimited, as in chemical vapour deposition, if it's over 30 or if a dose of the precursor by itself still deposits over a quarter as much after 200 to 1,900 s of it, on the shared steps, which lack any traps or routes that this cycle's add. That deposit may then still be changing, by tenfold or more. What one reactant deposits otherwise is named at about that share, and etching is a net loss of the metal. Such rates assume an endless supply of gas. Self-limited growth needn't be saturated, since the cycle may clear the residues that stop a reactant by itself. A window is where growth is self-limited, the metal's share of the deposit is within 9 at.% of the film's, the precursor doesn't go on depositing with its residues, and no foreign solid is named. One is named only if it's favoured at the end of every dose (in unlimited growth, of the precursor's), among the elements and the incomplete set of compounds, nearly all binary, that were calculated. The face also has to hold over one atom a nm² of each of its foreign elements, even if only in whole ligands, so a solid may be favoured within a window too. Of several, the one that gains most for each of its atoms is named, though another may be more stable. All four functionals put every checked deposition from a halide, a carbonyl or RuO4 too far uphill, by about half of its enthalpy's mean size, so a lack of growth, or etching, may be false even where they agree.", "doubt": "The precursor's carbon has no sink in the model's main runs, so any that stays shuts the face, and limits the growth by assumption. A lack of deposition by the precursor alone, or a window's upper end, is therefore no sign that it's stable. In the other limit, if its carbon can also become graphite with no barrier, which may be too easy, the precursor alone first goes on depositing at 175 °C in rev-vdW-DF2. Only bare C atoms and chains become graphite, so any other fragments can jam the face, and delay that by over 100 K.", "rev-vdW-DF2": {"outcomes": {"50 to 650 °C": "no growth of Ru, with solid C favoured"}, "°C": [100, 150, 200, 250, 300, 350, 400], "Ru in a cycle": [0, 0, 0, 0, 0, 0, 0], "Ru from the precursor alone, with no sink for its carbon": [0, 0, 0, 0, 0, 0, 0], "Ru from the precursor alone, if its residues can form solids, and its carbon graphite, with no barrier": [0, 0.025, 0.96, 15, 150, 1100, 6000], "C left in broken ligands by its first dose": [9.2, 10, 16, 13, 11, 9.0, 7.7], "at_400_°C_where_the_cycles_give_no_growth": {"left_on_each_nm2": {"Si*": 14, "C2*": 6.4, "C*": 0.053}}}, "r²SCAN+rVV10": {"outcomes": {"50 to 650 °C": "no growth of Ru, with solid C favoured"}, "°C": [100, 150, 200, 250, 300, 350, 400], "Ru in a cycle": [0, 0, 0, 0, 0, 0, 0], "Ru from the precursor alone, with no sink for its carbon": [0, 0.0057, 0, 0, 0, 0, 0], "Ru from the precursor alone, if its residues can form solids, and its carbon graphite, with no barrier": [0, 0.0072, 0.12, 2.3, 28, 240, 1400], "C left in broken ligands by its first dose": [9.2, 9.1, 10, 15, 12, 12, 11], "at_400_°C_where_the_cycles_give_no_growth": {"left_on_each_nm2": {"Si*": 14, "C2*": 6.4}}}, "optB88-vdW": {"outcomes": {"50 to 650 °C": "no growth of Ru, with solid C favoured"}, "°C": [100, 150, 200, 250, 300, 350, 400], "Ru in a cycle": [0, 0, 0, 0, 0, 0, 0], "Ru from the precursor alone, with no sink for its carbon": [0, 0.013, 0, 0, 0, 0, 0], "Ru from the precursor alone, if its residues can form solids, and its carbon graphite, with no barrier": [0, 0.043, 1.3, 14, 160, 1000, 5100], "C left in broken ligands by its first dose": [9.1, 9.3, 13, 11, 9.2, 8.0, 7.0], "at_400_°C_where_the_cycles_give_no_growth": {"left_on_each_nm2": {"Si*": 13, "C2*": 6.2, "C*": 0.095}}}, "RPBE": {"outcomes": {"50 to 650 °C": "no growth of Ru, with solid C favoured"}, "°C": [100, 150, 200, 250, 300, 350, 400], "Ru in a cycle": [0, 0, 0, 0, 0, 0, 0], "Ru from the precursor alone, with no sink for its carbon": [0, 0, 0, 0, 0, 0, 0], "Ru from the precursor alone, if its residues can form solids, and its carbon graphite, with no barrier": [0, 0, 0, 0, 0, 0, 0], "C left in broken ligands by its first dose": [0, 0, 0, 0, 0, 0, 0], "at_400_°C_where_the_cycles_give_no_growth": {"left_on_each_nm2": {"Si*": 12, "C2*": 2.8, "C*": 1.5}}}, "rev-vdW-DF2, if every adsorbate crowds every other": {"50 to 650 °C": "no growth of Ru, with solid C favoured"}}, "one_simulated_cycle": {"about": "Cycle 100 of rev-vdW-DF2's simulation at 400 °C, on each nm². Only the largest amounts are given.", "doses": [{"dose": "Ru(acac)3", "gases_given_off_less_taken_up": {}, "left_after_its_purge": {"Si*": 14, "C2*": 6.4, "C*": 0.053}}, {"dose": "SiH(CH3)3", "gases_given_off_less_taken_up": {}, "left_after_its_purge": {"Si*": 14, "C2*": 6.4, "C*": 0.053}}]}, "simulated_window_up_to_400_°C": {"rev-vdW-DF2": "none", "r²SCAN+rVV10": "none", "optB88-vdW": "none", "RPBE": "none", "agreement": "No functional has one.", "rev-vdW-DF2, if every adsorbate crowds every other": "none"}}